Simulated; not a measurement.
{"title": "Ga dissolved in AuAl₂", "series": ["Ga in intermetallic compounds, on a host atom's site", "Guests in AuAl₂, on the Al site", "Guests in AuAl₂, on the Au site"], "method": "Plane-wave PAW DFT in our DFT code, in a neutral periodic cell of the ideal crystal, of fixed size, at 0 K, with no zero-point energy or spin–orbit coupling. The learned potential PET-MAD-S 1.6 proposed starting structures, and gives none of the values. r²SCAN relaxed them with quicker settings: a 2×2×2 k-mesh, a smearing of 0.2 eV, coarser grids, larger cores for a host's late metals, and plane waves that fade out around 390 eV. r²SCAN's energies are single points at those structures, on a 6×6×6 mesh (interpolated from a coarser one) with that cutoff at 450 eV and a search for lower electronic and magnetic states, and are extrapolated from a smearing of 0.1 eV to none. PBEsol, RPBE and optB86b-vdW gave single points on the coarse mesh, with spin only where r²SCAN has moments and with those structures stretched to each one's own lattice, and take r²SCAN's correction for the mesh.", "definitions": "A solution energy is that of putting one guest atom in the crystal, and is positive where that costs energy. The guest comes from orthorhombic (α) Ga. A removed host atom goes to a reservoir at either of two limits. Each is where the host meets that pure element (face-centred cubic Au; face-centred cubic Al) or, if that comes first, where the other element's vacancies cost nothing. Each method has its own limits, which are named as in r²SCAN. These are outer bounds, which ignore antisites, the host's other compounds and any that the guest would form. A relaxation volume is by how much the defect would swell a free crystal, from the cell's pressure. The strain energy is roughly what that swelling would take off the solution energy, and hasn't been taken off. A route's highest saddle includes the making of any vacancy, and so is its activation energy in equilibrium, along its easiest direction. Routes and sites that aren't listed aren't compared, and may be lower.", "known_errors": "These solution energies haven't been checked against measurements. In compounds, activation energies were on average 51% off the measured ones, and 9 of 10 were too high. That misses our mark for the values. In tests, a final mesh 1.6 times as dense moved 9 solution energies by 0.03 eV on average (0.9% of their size, and 0.06 eV at most). Cells of twice the size moved 15 solution energies by 0.05 eV on average (1.4% of their size, and 0.19 eV at most). VASP in our DFT code's place moved 9 solution energies by 0.01 eV on average (0.3% of their size, and 0.03 eV at most).", "host": {"name": "AuAl₂", "structure": "fluorite", "space_group": "Fm-3m (225)", "r²SCAN lattice constants, Å": [6.012, 6.012, 6.012], "r²SCAN bulk modulus, GPa": 118, "supercell": "96 sites, at least 12.02 Å from their images", "formation energy, eV per atom": {"r²SCAN": -0.48, "PBEsol": -0.45, "RPBE": -0.42, "optB86b-vdW": -0.44}, "r²SCAN mean Bader charges, e": {"Au": -3.81, "Al": 1.9}, "r²SCAN chemical potentials, in eV from the pure elements'": {"Au-rich": {"Au": 0.0, "Al": -0.73}, "Al-rich": {"Au": -1.45, "Al": 0.0}}}, "sites": {"on the Au site": {"solution energy, eV": {"against pure Au": {"r²SCAN": 1.3, "PBEsol": 1.41, "RPBE": 1.45, "optB86b-vdW": 1.41}, "Au-rich": {"r²SCAN": 1.3, "PBEsol": 1.41, "RPBE": 1.45, "optB86b-vdW": 1.41}, "Al-rich": {"r²SCAN": -0.15, "PBEsol": 0.05, "RPBE": 0.2, "optB86b-vdW": 0.09}}, "agreement": "r²SCAN, PBEsol, RPBE and optB86b-vdW put its value against pure Au from 1.30 to 1.45 eV, a spread of 12% of r²SCAN's value.", "in r²SCAN": {"guest's nearest atoms' distances, Å": {"Al": [2.64, 2.64, 2.64, 2.64, 2.64, 2.64, 2.64, 2.64]}, "guest's Bader charge, e": -2.55, "guest's Bader volume, Å³": 31.8, "guest's moment, μB": 0.0, "relaxation volume, Å³": -0.1, "those distances in the perfect crystal, Å": {"Al": [2.6, 2.6, 2.6, 2.6, 2.6, 2.6, 2.6, 2.6]}, "guest's distance from the site, Å": 0.0, "largest move of a host atom, Å": 0.04, "strain energy of the fixed cell, eV": 0.0, "atoms around the guest (x y z from it, Å)": "Al -1.53 1.53 1.53; Al 1.53 1.53 1.53; Al -1.53 -1.53 1.53; Al 1.53 -1.53 -1.53; Al -1.53 -1.53 -1.53; Al 1.53 1.53 -1.53; Al 1.53 -1.53 1.53; Al -1.53 1.53 -1.53"}}, "on the Al site": {"solution energy, eV": {"against pure Al": {"r²SCAN": 0.4, "PBEsol": 0.33, "RPBE": 0.35, "optB86b-vdW": 0.39}, "Au-rich": {"r²SCAN": -0.32, "PBEsol": -0.35, "RPBE": -0.28, "optB86b-vdW": -0.27}, "Al-rich": {"r²SCAN": 0.4, "PBEsol": 0.33, "RPBE": 0.35, "optB86b-vdW": 0.39}}, "agreement": "r²SCAN, PBEsol, RPBE and optB86b-vdW put its value against pure Al from 0.33 to 0.40 eV, a spread of 18% of r²SCAN's value.", "in r²SCAN": {"guest's nearest atoms' distances, Å": {"Au": [2.63, 2.63, 2.63, 2.63], "Al": [3.01, 3.01, 3.01, 3.01, 3.01, 3.01]}, "guest's Bader charge, e": 0.46, "guest's Bader volume, Å³": 16.0, "guest's moment, μB": 0.0, "relaxation volume, Å³": 0.5, "those distances in the perfect crystal, Å": {"Au": [2.6, 2.6, 2.6, 2.6], "Al": [3.01, 3.01, 3.01, 3.01, 3.01, 3.01]}, "guest's distance from the site, Å": 0.0, "largest move of a host atom, Å": 0.02, "strain energy of the fixed cell, eV": 0.0, "atoms around the guest (x y z from it, Å)": "Au -1.52 -1.52 1.52; Au -1.52 1.52 -1.52; Au 1.52 1.52 1.52; Au 1.52 -1.52 -1.52; Al -3.01 0.00 0.00; Al 0.00 0.00 -3.01; Al 0.00 3.01 0.00; Al 0.00 0.00 3.01; Al 0.00 -3.01 0.00; Al 3.01 0.00 0.00"}}}, "compared": {"Au-rich": {"lowest of these sites": {"r²SCAN": "Al site", "PBEsol": "Al site", "RPBE": "Al site", "optB86b-vdW": "Al site"}, "each route's highest saddle over the guest on its lowest site, eV": {"by Al vacancies": {"r²SCAN": 2.21, "PBEsol": 2.13, "RPBE": 1.64, "optB86b-vdW": 1.91}}}, "Al-rich": {"lowest of these sites": {"r²SCAN": "Au site", "PBEsol": "Au site", "RPBE": "Au site", "optB86b-vdW": "Au site"}, "each route's highest saddle over the guest on its lowest site, eV": {"by Al vacancies": {"r²SCAN": 3.49, "PBEsol": 3.09, "RPBE": 2.42, "optB86b-vdW": 2.88}}}}, "run_times": ["r²SCAN relaxation of the perfect supercell, in our DFT code (96 atoms): 43 s on 16 vCPUs (AMD EPYC).", "r²SCAN single points at the full cutoff, on the fine mesh with a search for lower electronic states, and on the coarse mesh, in our DFT code, 3 runs (96 atoms): 24 to 25 s each on one H100.", "single points in PBEsol, RPBE, optB86b-vdW, in our DFT code, 3 runs (96 atoms): 10 to 11 s each on one H100.", "relaxations of a reference crystal or molecule in each functional, in our DFT code, 8 runs (1 to 8 atoms): 5 to 183 s each on 8 vCPUs (AMD EPYC, Intel Xeon).", "a search for single sites' forms with the learned potential PET-MAD-S 1.6, which only proposes structures, 2 runs (96 atoms): 51 to 53 s each on 4 vCPUs (AMD EPYC).", "r²SCAN relaxations of one site, in our DFT code, 2 runs (96 atoms): 38 to 40 s each on 8 vCPUs (AMD EPYC 9755)."]}